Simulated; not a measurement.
{"formula": "MgMn2S4", "space_group": "P2/m", "property": "electronic permittivity and Born charges", "method": {"name": "HSE06 perturbation theory, with the ions held, on the structure from r²SCAN, in its magnetic order and averaged over that order's domains", "program": "dft", "known_error": "In our tests of HSE06 on 15 magnetic insulators, beside four in which it gave no value or didn't finish, the electronic permittivity was typically 6% from the measured one, and no crystal's mean error was much over 10%, except in two compounds of Eu, whose values were 20 and 51% too high."}, "notes": ["The indices and the reflectance, at normal incidence, hold well below the gap and above the vibrations, and the polarisability is by Clausius and Mossotti's relation. A single permittivity is a mean over directions, and the single index and the reflectance follow from the mean electronic permittivity. The principal indices are listed lowest first, and the birefringence is their spread.", "Tensors have x along a and y in the plane of a and b, and a Born tensor is that of the atom at its site's listed position, with a row for each direction of the field. An element's sites are numbered in the structure's order.", "The structure's stability wasn't tested in HSE06.", "The remaining notes are on the crystal's structure and ground state.", "r²SCAN can choose the wrong magnetic order, or give one to a crystal that really has none."], "caution": "Some of these results are doubtful; see the notes after them.", "structure": {"cell": {"a": 6.032, "b": 3.404, "c": 6.355, "beta": 91.74}, "sites": [["Mg", "1a", 0, 0, 0], ["Mn", "1d", 0.5, 0, 0], ["Mn", "1f", 0, 0.5, 0.5], ["S", "2m", 0.205, 0, 0.6659], ["S", "2n", 0.2886, 0.5, 0.1598]], "relaxed_in": "r²SCAN", "starting_structure": "a calculated one from the Materials Project"}, "values": {"electronic_permittivity": 9.48, "refractive_index": 3.08, "principal_refractive_indices": [2.726, 2.881, 3.567], "birefringence": 0.841, "reflectance_below_the_gap": 0.26, "electronic_polarisability_Å3_per_formula_unit": 23.0, "electronic_permittivity_tensor": [[8.05, 0, -0.39], [0, 12.7, 0], [-0.39, 0, 7.67]], "born_charges_e": [{"site": "Mg", "mean": 2.38, "tensor": [[2.76, 0, 1.11], [0, 2.3, 0], [-0.79, 0, 2.08]]}, {"site": "Mn1", "mean": 2.59, "tensor": [[2.18, 0, 1.25], [0, 3.75, 0], [1.23, 0, 1.85]]}, {"site": "Mn2", "mean": 2.44, "tensor": [[1.55, 0, -1.14], [0, 3.66, 0], [-0.76, 0, 2.11]]}, {"site": "S1", "mean": -1.82, "tensor": [[-1.4, 0, -0.3], [0, -2.17, 0], [-0.1, 0, -1.88]]}, {"site": "S2", "mean": -1.89, "tensor": [[-1.84, 0, -0.31], [0, -2.69, 0], [0.25, 0, -1.14]]}]}, "ground_state": {"method": "r²SCAN", "program": "dft", "energy_above_hull_meV_per_atom": 77, "magnetic_order": "antiferromagnetic"}, "notes_on_the_results": {"notes": ["Where the gap without exact exchange is narrow or closed, as it is here, HSE06's electronic permittivity can be far off.", "The remaining notes are on the crystal's structure and ground state.", "Another structure of this formula, one from the Materials Project in space group Imma, lies 35 meV per atom below the crystal.", "In its magnetic order, a distortion shifts atoms by up to 0.01 Å, which is averaged out in the structure that is given.", "Without a U, the gap in r²SCAN of a compound with moments on an open d shell can be several times too narrow."]}, "run_times": {"this_property": ["HSE06 single point (14 atoms, 32 k-points, spin-polarised): 18 s on 16 vCPUs (AMD EPYC).", "HSE06 DFPT permittivity and Born charges with their ground state (14 atoms, 32 k-points, further k-points of its own for the field's response, spin-polarised): 14 min on 32 vCPUs (Intel Xeon).", "Together these used 7.4 vCPU-hours."]}}